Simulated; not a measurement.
{"formula": "Zr2TiPd4As4", "space_group": "Pm", "property": "Seebeck coefficient against doping and temperature", "of": {"carriers": "holes"}, "method": {"name": "Boltzmann equation at a constant relaxation time, on r²SCAN's bands with spin–orbit coupling", "program": "The DFT code and BoltzTraP2 26.3.1", "known_error": "In our tests on six undoped semimetals at 300 K, it had the wrong sign in four, and missed the measured coefficients by 9 to 177 μV/K. In later tests with the DFT code on ScAs and WSi₂, whose bands overlap by over 1 eV, it had the right signs, and missed their small coefficients by up to 7 μV/K. Our only test on a doped crystal whose bands overlap by over 0.1 eV in r²SCAN was Cu₃SbSe₄, which is really a semiconductor, and there it missed measured coefficients by up to 340 μV/K."}, "notes": ["BoltzTraP2 interpolated the bands from 716 k-points that symmetry leaves distinct, and misses further points near the edges by about 2 meV.", "Each mass is that of one parabolic band with as many holes and the same conductivity or Seebeck coefficient. Those are of the holes alone, and count the undoped crystal's own among them.", "The values without an axis are for grains of all orientations side by side. In so low a symmetry the axes are the conductivity's principal ones, which are found anew at each doping and temperature.", "While one sign of carrier conducts, the coefficient depends on how the relaxation time changes with energy, and not on its length. The second set of values has scattering in proportion to the density of states, which in doped crystals missed measurements by more, nearly always falling short, and sometimes had the wrong sign. Among undoped semimetals it had the measured sign in CoSi, NbP, NbAs, TaAs and ScAs, but on r²SCAN's bands not in Fe₂VAl.", "Doping only moves the Fermi level in the static crystal's bands, which is crude at 10²¹ per cm³. Phonon drag and polarons are left out, and whether the crystal can be so doped or so heated isn't calculated."], "caution": "Some of these results are doubtful; see the notes after them.", "values": {"net_doping_per_cm3": [1e+18, 1e+19, 1e+20, 1e+21], "seebeck_coefficient_microvolt_per_K": {"300 K": [-3, -2, 1, 24], "600 K": [1, 2, 5, 30], "900 K": [6, 6, 9, 31]}, "seebeck_coefficient_with_scattering_by_density_of_states_microvolt_per_K": {"300 K": [16, 16, 15, 9], "600 K": [27, 27, 27, 19], "900 K": [35, 34, 34, 24]}, "seebeck_coefficient_by_axis_microvolt_per_K": {"best conducting": {"300 K": [-11, -11, -6, 16], "600 K": [-10, -10, -6, 59], "900 K": [-7, -6, -4, 66]}, "second": {"300 K": [17, 17, 19, 40], "600 K": [34, 34, 38, 17], "900 K": [46, 47, 50, 15]}, "third": {"300 K": [-12, -12, -12, 2], "600 K": [-23, -23, -23, -13], "900 K": [-36, -36, -35, -24]}}, "conductivity_over_relaxation_time_1e18_per_ohm_m_s": {"300 K": [23, 23, 23, 30], "600 K": [26, 26, 26, 31], "900 K": [29, 29, 29, 32]}, "conductivity_over_relaxation_time_by_axis_1e18_per_ohm_m_s": {"best conducting": {"300 K": [33, 33, 32, 40], "600 K": [35, 35, 35, 39], "900 K": [37, 37, 37, 41]}, "second": {"300 K": [22, 22, 23, 37], "600 K": [25, 25, 26, 39], "900 K": [30, 30, 31, 39]}, "third": {"300 K": [15, 15, 15, 14], "600 K": [17, 17, 16, 15], "900 K": [18, 18, 18, 16]}}, "undoped_seebeck_coefficient_microvolt_per_K": {"300 K": -3, "600 K": 1, "900 K": 6}, "undoped_seebeck_coefficient_with_scattering_by_density_of_states_microvolt_per_K": {"300 K": 16, "600 K": 27, "900 K": 35}, "undoped_seebeck_coefficient_by_axis_microvolt_per_K": {"best conducting": {"300 K": -11, "600 K": -10, "900 K": -7}, "second": {"300 K": 17, "600 K": 34, "900 K": 46}, "third": {"300 K": -12, "600 K": -23, "900 K": -36}}, "undoped_conductivity_over_relaxation_time_1e18_per_ohm_m_s": {"300 K": 23, "600 K": 26, "900 K": 29}, "undoped_conductivity_over_relaxation_time_by_axis_1e18_per_ohm_m_s": {"best conducting": {"300 K": 33, "600 K": 35, "900 K": 37}, "second": {"300 K": 22, "600 K": 25, "900 K": 30}, "third": {"300 K": 15, "600 K": 17, "900 K": 18}}, "undoped_carriers_of_each_sign_per_cm3": {"300 K": 3.8e+20, "600 K": 4.8e+20, "900 K": 6.4e+20}, "fermi_level_below_the_valence_band_top_eV": {"300 K": [0.22, 0.22, 0.23, 0.35], "600 K": [0.23, 0.23, 0.24, 0.35], "900 K": [0.24, 0.24, 0.25, 0.35]}, "conductivity_mass_in_electron_masses": {"300 K": [0.77, 0.77, 0.79, 0.98], "600 K": [0.86, 0.86, 0.88, 1.1], "900 K": [1.0, 1.0, 1.0, 1.2]}, "seebeck_mass_in_electron_masses": {"300 K": [0.83, 0.83, 0.86, 1.1], "600 K": [0.91, 0.92, 0.93, 0.95], "900 K": [0.93, 0.93, 0.94, 0.93]}, "highest_power_factor_over_relaxation_time_1e10_W_per_m_K2_s": {"300 K": 1.7, "600 K": 2.8, "900 K": 3.0}, "doping_at_that_power_factor_per_cm3": {"300 K": 1e+21, "600 K": 1e+21, "900 K": 1e+21}, "seebeck_coefficient_at_that_power_factor_microvolt_per_K": {"300 K": 24, "600 K": 30, "900 K": 31}, "overlap_of_these_bands_eV": 0.36}, "structure": {"cell": {"a": 6.546, "b": 3.901, "c": 7.653, "beta": 90.15}, "sites": [["Zr", "1a", 0, 0, 0], ["Zr", "1b", 0.4309, 0.5, 0.4933], ["Ti", "1a", 0.509, 0, 0.868], ["Pd", "1a", 0.112, 0, 0.6219], ["Pd", "1a", 0.5986, 0, 0.2419], ["Pd", "1b", 0.3259, 0.5, 0.1221], ["Pd", "1b", 0.8171, 0.5, 0.7398], ["As", "1a", 0.1891, 0, 0.3062], ["As", "1a", 0.7114, 0, 0.5607], ["As", "1b", 0.23, 0.5, 0.8089], ["As", "1b", 0.7189, 0.5, 0.057]], "relaxed_in": "r²SCAN", "starting_structure": "a calculated one from the Open Quantum Materials Database"}, "ground_state": {"method": "r²SCAN", "program": "dft", "energy_above_hull_meV_per_atom": 6, "magnetic_order": "none"}, "notes_on_the_results": {"notes": ["The undoped crystal's own electrons and holes change the coefficient by 10 μV/K or more up to 10²⁰ per cm³ at 300 K, up to 10²¹ at 600 K and up to 10²¹ at 900 K, and the second set's often at heavier doping and lower temperature too. Those values, of which some even have their sign reversed, hang on the overlap, and on giving electrons and holes the same relaxation time. r²SCAN can close a real gap. HSE06 gives these bands no gap.", "The bands have an overlap of 0.36 eV, against an overlap of 0.36 eV without spin–orbit coupling. A narrow gap or an overlap can change much with the method, and these results with it.", "Within 0.3 eV of their top, the valence bands have maxima at the zone-boundary point k = (0.5, 0, 0) (one valley). Here k is in the reciprocal axes of the conventional cell. Valleys with a barrier of under 15 meV between them count as one.", "If the real crystal has a gap, even HSE06 may leave it too narrow or closed, since the structure was relaxed without one, which can move the bonds that set it.", "The undoped values hang on the overlap, and the coefficient above all on the assumption that electrons and holes have the same relaxation time. At 300 K the two sets disagree even in its sign, so the bands alone don't settle it.", "The highest power factor is sought among the dopings of 10¹⁷ to 10²¹ per cm³ that give the coefficient the carriers' own sign, and leave the Fermi level within 0.5 eV of the overlap. At 300, 600 and 900 K it is still rising at one of those limits. At 300, 600 and 900 K its coefficient is under 100 μV/K in size, so the carriers' own conduction of heat would leave a poor thermoelectric."]}, "run_times": {"this_property": ["r²SCAN+SOC single point with band energies, 6 runs (11 atoms, 256 k-points): from 90 s (bands at 59 k-points) to 4.5 min (bands at 138 k-points) on 16 vCPUs (Intel Xeon), summing to 16 min.", "BoltzTraP2, band interpolation and Boltzmann transport (11 atoms, 24 bands, 716 irreducible k-points): 37 s on 4 vCPUs (AMD EPYC).", "BoltzTraP2, band interpolation and search for valleys (11 atoms, 24 bands, 716 irreducible k-points): 25 s on 4 vCPUs (AMD EPYC).", "Together these used 4.3 vCPU-hours."]}}